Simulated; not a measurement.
{"formula": "NaBeVSe3", "space_group": "Cmcm", "property": "band gap", "method": {"name": "HSE06, without phonons or spin–orbit coupling", "program": "dft", "known_error": "In our tests on 44 magnetic insulators of 3d metals, HSE06 missed the measured gap, mostly an edge of absorption, by 0.7 eV on average, and was usually too wide."}, "notes": ["HSE06 can open a false gap in a magnetic chalcogenide, pnictide or intermetallic compound of V, Cr, Fe, Co or Ni that is really a metal, or make a real gap far too wide: in one of our tests three times the measured one.", "The remaining notes are on the crystal's structure and ground state.", "r²SCAN can give a metal moments that are too large, or that the real one lacks, and can choose the wrong order."], "caution": "The crystal's structure or ground state is in some doubt; see the notes after the results.", "values": {"band_gap_eV": 1.04, "gap_type": "direct", "valence_top_at": "Γ", "conduction_bottom_at": "Γ", "least_direct_gap_eV": 1.04}, "structure": {"cell": {"a": 3.655, "b": 13.298, "c": 10.04}, "sites": [["Na", "4c", 0, 0.2523, 0.25], ["Be", "4c", 0, 0.5339, 0.25], ["V", "4a", 0, 0, 0], ["Se", "4c", 0, 0.9322, 0.25], ["Se", "8f", 0, 0.3737, 0.5649]], "relaxed_in": "r²SCAN", "starting_structure": "a calculated one from the Open Quantum Materials Database"}, "ground_state": {"method": "r²SCAN", "program": "dft", "energy_above_hull_meV_per_atom": 53, "band_gap_eV": 0.0, "magnetic_order": "ferromagnetic", "kind_of_order_is_decided_in_this_method": false}, "notes_on_the_results": {"notes": ["Both edges belong to the majority spin.", "The structure was relaxed as a metal's, since r²SCAN leaves it no gap.", "The remaining notes are on the crystal's structure and ground state.", "The magnetic order is undecided, since the lowest states are too close to rank with confidence.", "The ground state's bands, in r²SCAN, touch or overlap only slightly, and that functional can close a real gap."]}, "run_times": {"this_property": ["HSE06 single point with band energies (12 atoms, 80 k-points, bands at 2 k-points, spin-polarised): 3.1 min on 16 vCPUs (Intel Xeon)."]}}